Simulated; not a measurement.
{"formula": "BiInTe2", "space_group": "R3m", "property": "Seebeck coefficient against doping and temperature", "of": {"carriers": "holes"}, "method": {"name": "Boltzmann equation at a constant relaxation time, on r²SCAN's bands with spin–orbit coupling and without rVV10", "program": "The DFT code and BoltzTraP2 26.3.1", "known_error": "In our tests on six undoped semimetals at 300 K, it had the wrong sign in four, and missed the measured coefficients by 9 to 177 μV/K. In later tests with the DFT code on ScAs and WSi₂, whose bands overlap by over 1 eV, it had the right signs, and missed their small coefficients by up to 7 μV/K. Our only test on a doped crystal whose bands overlap by over 0.1 eV in r²SCAN was Cu₃SbSe₄, which is really a semiconductor, and there it missed measured coefficients by up to 340 μV/K. Our checks add no k-points between the lines that a note describes, so a value can occasionally be off by several times what they show, above all where many bands cross near an edge, as in a supercell."}, "notes": ["Each mass is that of one parabolic band with as many holes and the same conductivity or Seebeck coefficient. Those are of the holes alone, and count the undoped crystal's own among them.", "The values without an axis are for grains of all orientations side by side.", "While one sign of carrier conducts, the coefficient depends on how the relaxation time changes with energy, and not on its length. The second set of values has scattering in proportion to the density of states, which in doped crystals missed measurements by more, nearly always falling short, and sometimes had the wrong sign. Among undoped semimetals it had the measured sign in CoSi, NbP, NbAs, TaAs and ScAs, but on r²SCAN's bands not in Fe₂VAl.", "Doping only moves the Fermi level in the static crystal's bands, which is crude at 10²¹ per cm³. Phonon drag and polarons are left out, and whether the crystal can be so doped or so heated isn't calculated."], "caution": "Some of these results are doubtful; see the notes after them.", "values": {"net_doping_per_cm3": [1e+18, 1e+19, 1e+20, 1e+21], "seebeck_coefficient_microvolt_per_K": {"300 K": [10, 17, 61, 35], "600 K": [18, 26, 82, 68], "900 K": [13, 19, 66, 94]}, "seebeck_coefficient_with_scattering_by_density_of_states_microvolt_per_K": {"300 K": [6, 9, 15, 6], "600 K": [4, 5, 14, 7], "900 K": [3, 4, 9, 10]}, "seebeck_coefficient_by_axis_microvolt_per_K": {"a": {"300 K": [23, 28, 63, 34], "600 K": [35, 42, 91, 66], "900 K": [28, 34, 79, 91]}, "c": {"300 K": [-4, 2, 58, 36], "600 K": [-1, 6, 70, 71], "900 K": [-5, 0, 50, 98]}}, "conductivity_over_relaxation_time_1e18_per_ohm_m_s": {"300 K": [13, 13, 19, 100], "600 K": [18, 18, 22, 96], "900 K": [27, 27, 29, 91]}, "conductivity_over_relaxation_time_by_axis_1e18_per_ohm_m_s": {"a": {"300 K": [10, 10, 16, 89], "600 K": [14, 15, 19, 85], "900 K": [22, 22, 25, 79]}, "c": {"300 K": [17, 17, 23, 120], "600 K": [25, 25, 29, 120], "900 K": [37, 37, 39, 110]}}, "undoped_seebeck_coefficient_microvolt_per_K": {"300 K": 10, "600 K": 17, "900 K": 12}, "undoped_seebeck_coefficient_with_scattering_by_density_of_states_microvolt_per_K": {"300 K": 6, "600 K": 4, "900 K": 3}, "undoped_seebeck_coefficient_by_axis_microvolt_per_K": {"a": {"300 K": 22, "600 K": 34, "900 K": 28}, "c": {"300 K": -5, "600 K": -2, "900 K": -6}}, "undoped_conductivity_over_relaxation_time_1e18_per_ohm_m_s": {"300 K": 13, "600 K": 18, "900 K": 27}, "undoped_conductivity_over_relaxation_time_by_axis_1e18_per_ohm_m_s": {"a": {"300 K": 10, "600 K": 14, "900 K": 22}, "c": {"300 K": 17, "600 K": 25, "900 K": 37}}, "undoped_carriers_of_each_sign_per_cm3": {"300 K": 3.7e+19, "600 K": 6.1e+19, "900 K": 1.1e+20}, "fermi_level_below_the_valence_band_top_eV": {"300 K": [0.12, 0.13, 0.2, 0.43], "600 K": [0.12, 0.12, 0.18, 0.42], "900 K": [0.12, 0.12, 0.16, 0.39]}, "conductivity_mass_in_electron_masses": {"300 K": [0.13, 0.14, 0.17, 0.28], "600 K": [0.17, 0.17, 0.19, 0.29], "900 K": [0.21, 0.21, 0.22, 0.31]}, "seebeck_mass_in_electron_masses": {"300 K": [0.37, 0.39, 0.58, 1.2], "600 K": [0.56, 0.57, 0.69, 1.2], "900 K": [0.76, 0.77, 0.83, 1.2]}, "highest_power_factor_over_relaxation_time_1e10_W_per_m_K2_s": {"300 K": 14, "600 K": 46, "900 K": 80}, "doping_at_that_power_factor_per_cm3": {"300 K": 5e+20, "600 K": 7e+20, "900 K": 1e+21}, "seebeck_coefficient_at_that_power_factor_microvolt_per_K": {"300 K": 47, "600 K": 81, "900 K": 95}, "with_a_coefficient_of_at_least_100_microvolt_per_K": {"highest_power_factor_over_relaxation_time_1e10_W_per_m_K2_s": {"600 K": null, "900 K": 79}, "doping_at_that_power_factor_per_cm3": {"600 K": null, "900 K": 8e+20}, "seebeck_coefficient_at_that_power_factor_microvolt_per_K": {"600 K": null, "900 K": 100}}, "overlap_of_these_bands_eV": 0.19}, "structure": {"cell": {"a": 4.412, "c": 24.324}, "sites": [["Bi", "3a", 0, 0, 0], ["In", "3a", 0, 0, 0.1724], ["Te", "3a", 0, 0, 0.4075], ["Te", "3a", 0, 0, 0.5879]], "relaxed_in": "r²SCAN+rVV10", "starting_structure": "a calculated one from the Alexandria database"}, "ground_state": {"method": "r²SCAN+rVV10", "program": "dft", "energy_above_hull_meV_per_atom": 90, "magnetic_order": "none"}, "notes_on_the_results": {"notes": ["The undoped crystal's own electrons and holes change the coefficient by 10 μV/K or more up to 10²⁰ per cm³ at 300 K, up to 10²⁰ at 600 K and up to 10²⁰ at 900 K, and the second set's often at heavier doping and lower temperature too. Those values hang on the overlap, and on giving electrons and holes the same relaxation time. r²SCAN can close a real gap. HSE06 gives these bands no gap.", "The bands have an overlap of 0.19 eV, against a gap or overlap of under 0.05 eV without spin–orbit coupling. A narrow gap or an overlap can change much with the method, and these results with it.", "Within 0.3 eV of their top, the valence bands have maxima at a point near k = (0, 0.16, 1) (6 valleys, in one spin–orbit branch), at a point near k = (0, 0.16, 1.06) (6 valleys, in one spin–orbit branch, 0.05 eV lower) and at a point near k = (0.42, 0.17, 0.5) (6 valleys, in one spin–orbit branch, 0.19 eV lower). Here k is in the reciprocal axes of the conventional cell. Valleys with a barrier of under 15 meV between them count as one. Where the coupling parts the spins, a valley that is named for a point may lie beside it. Where two bands cross, the interpolation can make the crossing look like a valley.", "The sums count the calculated bands' states within 1.2 eV of the band edges, with BoltzTraP2's limit on the Fermi function's argument (fd._FD_XMAX) set to 60. For the second set, our script finds the mean squared velocity at each energy in bins of 0.005 meV, on up to eight randomly shifted k-meshes.", "BoltzTraP2 interpolated the bands from 5,100 k-points that symmetry leaves distinct, and misses further points near the edges by about 2 meV. The crystal's lattice planes lie up to 8.1 Å apart, so each k-point near a band edge was put on a line of 16 across the zone, at right angles to those planes. As a check, the sums were repeated with lines of half as many, and with a Fourier series that is smoother from one line to the next, and on a coarser mesh of the interpolated bands, each time with other random shifts. That changes the given tables of Seebeck coefficients and conductivities by 4% or less, with a coefficient's size taken as at least 86 μV/K and at most 500. Any that it changes by over 5%, or doesn't give, is null, as is an axis's coefficient wherever its conductivity is. So is any mass or power factor that rests on one, or itself changes by over 10%, or whose best doping isn't settled.", "If the real crystal has a gap, even HSE06 may leave it too narrow or closed, since the structure was relaxed without one, which can move the bonds that set it.", "The undoped values hang on the overlap, and the coefficient above all on the assumption that electrons and holes have the same relaxation time.", "The highest power factor is sought among the dopings of 10¹⁷ to 10²¹ per cm³ that give the coefficient the carriers' own sign, and leave the Fermi level within 0.5 eV of the overlap. At 300, 600 and 900 K its coefficient is under 100 μV/K in size, so the carriers' own conduction of heat would leave a poor thermoelectric.", "The remaining notes are on the crystal's structure and ground state.", "Another structure of this formula, one built by analogy with a form of TlBiTe₂, in space group R-3m, lies 45 meV per atom below the crystal.", "The ground state's bands, in r²SCAN+rVV10, touch or overlap only slightly, and that functional can close a real gap."]}, "run_times": {"this_property": ["r²SCAN single point, 2 runs (4 atoms): 5 s (75 k-points) and 28 s (1,728 k-points) on 4 vCPUs (AMD EPYC).", "r²SCAN single point with band energies, 2 runs (4 atoms, 392 k-points): 10 s (bands at 11 k-points) and 20 s (bands at 181 k-points) on 4 vCPUs (AMD EPYC).", "r²SCAN single point with band energies (4 atoms, 392 k-points, bands at 612 k-points): 17 s on 16 vCPUs (AMD EPYC).", "r²SCAN+SOC single point with band energies, 4 runs (4 atoms, 400 k-points): from 12 s (bands at 42 k-points) to 41 s (bands at 271 k-points) on 16 vCPUs (AMD EPYC), summing to 1.9 min.", "r²SCAN+SOC single point with band energies, 18 runs (4 atoms, 400 k-points): from 76 s (bands at 241 k-points) to 4.9 min (bands at 240 k-points) on 4 vCPUs (Intel Xeon), summing to 54 min.", "BoltzTraP2, band interpolation and Boltzmann transport, 3 runs (4 atoms, 8 bands): from 4.3 min (3,440 irreducible k-points) to 6.0 min (5,100 irreducible k-points) on 16 vCPUs (AMD EPYC), summing to 16 min.", "BoltzTraP2, band interpolation and Boltzmann transport (4 atoms, 8 bands, 5,100 irreducible k-points): 3.2 min on 4 vCPUs (AMD EPYC).", "BoltzTraP2, band interpolation and search for valleys (4 atoms, 8 bands, 778 irreducible k-points): 29 s on 4 vCPUs (AMD EPYC).", "Together these used 8.8 vCPU-hours."]}}